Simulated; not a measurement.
{"formula": "BaMnP", "space_group": "P4/nmm", "property": "one free layer's structure and bands, and the energy to peel it off the crystal", "method": {"name": "r²SCAN+rVV10", "program": "dft", "known_error": "Layers with moments or a Hubbard U are all but untested against measurement, and in our tests of r²SCAN+rVV10 on others its exfoliation energies lay within the wide scatter of measurements for three crystals and 35% under the one measurement for a fourth, and of gapless layers only graphene has been compared, whose work function it put 0.3 eV too low."}, "notes": ["The layer's values leave out spin–orbit coupling.", "The free layer keeps the order of spins that it has within the crystal, and no other was tried.", "r²SCAN can give a metal moments that the real one lacks, so the layer's may be false, and so may the bands that it has with them.", "The layer was relaxed with about 14 Å of vacuum between its images, keeping its symmetry, and wasn't tested for distortions or unstable vibrations. Its cell is converged to about 0.3% by its stress, with any steps made between relaxations in fixed cells.", "The space group and the ground state are the bulk crystal's, as are the sizes of the errors in the later notes, though their warnings about the method hold for the layer too.", "The remaining notes are on the crystal's structure and ground state.", "r²SCAN+rVV10 can give a metal moments that are too large, or that the real one lacks, and can choose the wrong order.", "r²SCAN's large moments on Mn made several metals' volumes over 5% too large in our tests."], "caution": "Some of these results are doubtful; see the notes after them.", "structure": {"free_layer": {"layer_group_in_its_standard_setting": "p4/nmm", "cell": {"a": 4.028, "b": 4.028, "gamma": 90.0}, "columns": ["element", "x", "y", "height_Å", "moment_within_its_sphere_μB"], "atoms": [["Ba", 0.5, 0.5, -2.88, 0.0], ["Ba", 0.0, 0.0, 2.88, 0.0], ["Mn", 0.0, 0.5, 0.0, -3.5], ["Mn", 0.5, 0.0, 0.0, 3.5], ["P", 0.0, 0.0, -1.397, 0.0], ["P", 0.5, 0.5, 1.397, 0.0]], "relaxed_in": "r²SCAN+rVV10"}, "bulk_crystal": {"origin_choice": 2, "cell": {"a": 4.055, "c": 10.001}, "sites": [["Ba", "2c", 0.25, 0.25, 0.299], ["Mn", "2a", 0.75, 0.25, 0], ["P", "2c", 0.25, 0.25, 0.8627]], "relaxed_in": "r²SCAN+rVV10", "starting_structure": "a calculated one from the Alexandria database"}}, "values": {"exfoliation_energy_meV_per_Å2": 55.8, "exfoliation_energy_meV_per_atom": 153, "layer_band_gap_eV": 0.0, "layer_states_at_fermi_level_per_eV_per_atom": 0.87, "layer_work_function_eV": 2.93, "layer_magnetic_order": "antiferromagnetic", "layer_thickness_between_outermost_nuclei_Å": 5.76, "layer_strain_when_freed_percent": -0.7, "layer_spacing_in_the_crystal_Å": 10.0, "shortest_contact_between_layers_Å": 4.94}, "ground_state": {"method": "r²SCAN+rVV10", "program": "dft", "energy_above_hull_meV_per_atom": 41, "magnetic_order": "antiferromagnetic"}, "notes_on_the_results": {"notes": ["Those differ slightly, which adds to the error of any difference between the runs, and can by itself fail a check.", "The shortest contact between the crystal's layers is Ba–Ba, which may be partly a chemical bond, unlike those in the van der Waals crystals of our tests."]}, "run_times": {"this_property": ["r²SCAN+rVV10 single point, 2 runs (6 atoms, 1,372 k-points, spin-polarised): 20 to 41 s each on 16 vCPUs (AMD EPYC).", "r²SCAN+rVV10 single point, 2 runs (6 atoms, 196 k-points, spin-polarised, cell with vacuum): 85 s to 1.8 min each on 4 vCPUs (AMD EPYC).", "r²SCAN+rVV10 relaxation in a fixed cell, 3 runs (6 atoms, 196 k-points, spin-polarised, cell with vacuum): from 56 s (3 steps) to 86 s (4 steps) on 16 vCPUs (AMD EPYC), summing to 3.4 min.", "r²SCAN+rVV10 single point with band energies (6 atoms, 196 k-points, bands at 96 k-points, spin-polarised, cell with vacuum): 51 s on 16 vCPUs (AMD EPYC).", "Together these used 96 vCPU-minutes."]}}